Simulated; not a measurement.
{"material": "A free film of monoclinic (P2₁/c) ZrO2 with (011) faces, 8 layers of cations thick, in a 1×2 cell, at its crystal's own lattice, bare", "series": ["A free film of monoclinic (P2₁/c) ZrO2 with (011) faces, 8 layers of cations thick, at its crystal's own lattice, bare. What changes is the cell, in which a larger one allows more reconstructions.", "A free film of a compound in the phase monoclinic (P2₁/c) with (011) faces, 8 layers of cations thick, in a 1×2 cell, at its crystal's own lattice, bare. What changes is the compound."], "method": "Plane-wave PAW DFT in VASP 6.6.1, with static nuclei and a 600 eV cutoff, on a neutral periodic film of Zr32O64 with 14 Å of vacuum and a dipole correction. It was cut from the crystal's r²SCAN+rVV10 structure (indexed on a cell of 5.130, 5.234 and 5.291 Å at 90.0°, 99.1° and 90.0°), with a face of 5.130 × 14.885 Å at 83.5°. Energies are on a 2×1 k-mesh that is shifted off Γ. Levels are on a 2×1 one with Γ, which can miss a band's edge, and so are HSE06's energies, as differences from r²SCAN+rVV10's. One-shot HSE06 is HSE06's energy and levels on r²SCAN+rVV10's orbitals, without self-consistency. There is no vibrational energy, substrate or electrode. The learned potential PET-MAD, with an electrostatic term of ours, relaxed 367 arrangements of a face on 1 cut between the layers of cations, with the inside held, and then 14 whole films. With its steps, r²SCAN+rVV10 relaxed 1 structure. No larger cell was searched, and no other phase unless the film fell into it. Every atom was free, with no symmetry. The other functionals' values are single points on that structure and on its crystal's. By our own marks, a film keeps its phase if at most a twentieth of its middle layers' bonds break, as few are new, and as vectors they lie within 0.42 Å of the crystal's on average. A bond that moves by over 1.2 Å counts as broken.", "known_errors": ["r²SCAN+rVV10's bare surface energies, as means over Wulff shapes, against 17 measured on oxides, nearly all by calorimetry on powders: 28% off on average (our mark is 25%), and 7 are too large in size; the changes between them are 79% off (mark 50%), and 37 of 49 go the right way. This missed our marks. The measurements disagree too: monoclinic ZrO2 has 3.45 J/m² by its heat of solution (Radha et al., 2009), and 1.93 by that of adsorbing water (Drazin and Castro, 2015).", "r²SCAN+rVV10's shifts of the outer atoms, against 18 from diffraction on TiO2, Al2O3, MgO and ZnO: 64% off on average (our mark is 40%), and 12 are too large in size; 16 of 18 have the right sign. This missed our marks.", "The crystals' ionisation energies in HSE06, one-shot or self-consistent, against 9 from photoemission on oxides and GaN: 7% off on average (our mark is 10%), and 3 are too large in size; the changes between them are 71% off (mark 50%), and 24 of 27 go the right way. This missed our marks.", "A search with twice the effort, from another seed, found a lower form, by over 0.02 J/m², in 0 of 40 bare films that keep their phase. The largest gain was 0.00 J/m², or 0% of their mean surface energy.", "The records give the forms so found, but a film with no such start may have missed as much.", "In PBEsol, Quantum ESPRESSO's energies for each area differ from VASP's by 1.1% on average, in 82 of our bare films.", "On average over the 319 of our bare ZrO2 films that had both, one-shot HSE06 differs from self-consistent HSE06 by 0.2% in the energy for each area, +0.05 eV (+0.6%) in the ionisation energy and +0.12 eV (+2.4%) in the gap."], "thickness_at_the_crystal's_density_nm": 1.48, "r²SCAN+rVV10_phase": "Of the 156 bonds that its middle has as cut, it has broken 0, and it has made 0 new. As vectors they lie 0.06 Å from the crystal's. The coordination there is 6.8. So it keeps its phase.", "energies": {"about": "The film's energy over that of its crystal, for the area of its two faces, so it's their mean.", "surface_energy_J_per_m2": {"r²SCAN+rVV10": 1.801, "r²SCAN": 1.588, "PBEsol": 1.49, "LDA": 1.69, "one-shot HSE06": 1.486, "spread_as_percent_of_the_main_value": 17}, "the_compound's_usual_phase": "monoclinic (P2₁/c)", "the_film's_energy_over_that_phase's_crystal_meV_per_cation": {"r²SCAN+rVV10": 533.0, "r²SCAN": 470.1, "PBEsol": 441.0, "LDA": 500.3, "one-shot HSE06": 439.8}}, "r²SCAN+rVV10_stress": {"about": "The film's stress beyond its crystal's, as the mean of its two faces. It's positive where a face would shrink, and x is along the cell's first axis.", "surface_stress_N_per_m": {"xx": -1.31, "yy": 2.1, "xy": 0.26}}, "levels_eV": {"the_top's_vacuum_over_the_bottom's": {"r²SCAN+rVV10": 0.0, "r²SCAN": 0.0, "PBEsol": 0.0, "LDA": 0.0}, "about_the_edges": "Against the vacuum beside each face. The film's own edges are its last filled and first empty levels, wherever in the film they lie. The crystal's edges are those of the bulk, placed by the mean potential at the middle layers' cations, so they leave out surface states and confinement.", "the_film's_own_edges": {"r²SCAN+rVV10": {"top": {"ionisation_energy": 6.31, "electron_affinity": 2.11}, "bottom": {"ionisation_energy": 6.31, "electron_affinity": 2.11}, "gap": 4.19}, "one-shot HSE06": {"top": {"ionisation_energy": 7.06, "electron_affinity": 1.68}, "bottom": {"ionisation_energy": 7.06, "electron_affinity": 1.68}, "gap": 5.38}}, "the_crystal's_edges": {"r²SCAN+rVV10": {"top": {"ionisation_energy": 6.29, "electron_affinity": 2.15}, "bottom": {"ionisation_energy": 6.29, "electron_affinity": 2.15}, "gap": 4.15}, "one-shot HSE06": {"top": {"ionisation_energy": 7.02, "electron_affinity": 1.71}, "bottom": {"ionisation_energy": 7.02, "electron_affinity": 1.71}, "gap": 5.31}}}, "r²SCAN+rVV10_structure": {"about": "Coordinations are Hoppe's effective ones, with their weighted bond lengths. An anion's charge is Bader's, with its hydrogens'. A face's anions are those down to 1.2 Å under its outer layer of cations.", "space_group_within_0.05_A": "P-1", "its_cut_leaves_two_like_faces": true, "the_crystal": {"coordination": 6.7, "bond_A": 2.143, "bader_charge_e": 2.67, "anions": ["8 O on 3 cations at 2.10 Å, -1.31 e", "8 O on 4 cations at 2.21 Å, -1.36 e"]}, "layers_of_cations_from_the_top": {"coordination": [5.2, 6.4, 6.8, 6.8, 6.8, 6.8, 6.4, 5.2], "bond_A": [2.078, 2.138, 2.141, 2.145, 2.145, 2.141, 2.138, 2.078], "bader_charge_e": [2.6, 2.66, 2.67, 2.67, 2.67, 2.67, 2.66, 2.6]}, "spacings_between_them_A": [1.287, 2.274, 1.498, 2.185, 1.498, 2.274, 1.287], "their_changes_from_the_crystal's_percent": [-17.1, 6.0, -3.5, 1.8, -3.5, 6.0, -17.1], "each_face's_anions_and_any_foreign_ones_inside": {"top": ["2 O on 2 cations at 1.98 Å, -1.21 e", "8 O on 3 cations at 2.14 Å, -1.33 e"], "bottom": ["2 O on 2 cations at 1.98 Å, -1.21 e", "8 O on 3 cations at 2.14 Å, -1.33 e"]}, "cell_A": [[5.13, 0.0, 0.0], [1.68, 14.79, 0.0], [0.0, 0.0, 27.4]], "fractional_positions": {"O": "0.2629 0.2476 0.7450; 0.2629 0.7476 0.7450; 0.8345 0.0653 0.7410; 0.8345 0.5653 0.7410; 0.7569 0.3263 0.7348; 0.7569 0.8263 0.7348; 0.2501 0.9295 0.7091; 0.2502 0.4295 0.7090; 0.4127 0.5849 0.6975; 0.4127 0.0849 0.6975; 0.9212 0.1853 0.6694; 0.9212 0.6853 0.6694; 0.8127 0.9432 0.6637; 0.8127 0.4432 0.6637; 0.4490 0.2568 0.6584; 0.4490 0.7568 0.6584; 0.3232 0.9986 0.6112; 0.3232 0.4986 0.6112; 0.9566 0.3141 0.6052; 0.9566 0.8141 0.6052; 0.8541 0.0727 0.5999; 0.8541 0.5727 0.5999; 0.3524 0.6725 0.5690; 0.3524 0.1725 0.5690; 0.5046 0.8325 0.5651; 0.5046 0.3325 0.5651; 0.9993 0.9337 0.5345; 0.9993 0.4337 0.5345; 0.8982 0.6923 0.5299; 0.8982 0.1923 0.5299; 0.5282 0.0050 0.5239; 0.5282 0.5050 0.5239; 0.4085 0.2501 0.4760; 0.4085 0.7501 0.4760; 0.0385 0.0628 0.4701; 0.0385 0.5628 0.4701; 0.9374 0.8214 0.4655; 0.9374 0.3214 0.4655; 0.4321 0.4226 0.4349; 0.4321 0.9226 0.4349; 0.5844 0.0826 0.4309; 0.5844 0.5826 0.4309; 0.0826 0.1824 0.4001; 0.0826 0.6824 0.4001; 0.9801 0.4410 0.3948; 0.9801 0.9410 0.3948; 0.6135 0.2565 0.3888; 0.6135 0.7565 0.3888; 0.4875 0.9981 0.3416; 0.4875 0.4981 0.3416; 0.1239 0.3118 0.3363; 0.1239 0.8118 0.3363; 0.0154 0.0697 0.3306; 0.0154 0.5697 0.3306; 0.5238 0.6700 0.3025; 0.5238 0.1700 0.3025; 0.6865 0.3255 0.2909; 0.6865 0.8255 0.2909; 0.1796 0.4287 0.2652; 0.1796 0.9287 0.2652; 0.1022 0.1897 0.2590; 0.1022 0.6897 0.2590; 0.6737 0.0074 0.2550; 0.6737 0.5074 0.2550", "Zr": "0.6140 0.9614 0.7257; 0.6140 0.4614 0.7257; 0.6060 0.1951 0.7232; 0.6060 0.6951 0.7232; 0.0914 0.8120 0.6860; 0.0914 0.3120 0.6860; 0.0820 0.5489 0.6690; 0.0820 0.0489 0.6690; 0.6882 0.2118 0.6006; 0.6882 0.7118 0.6006; 0.6885 0.9394 0.5884; 0.6885 0.4394 0.5884; 0.1657 0.0654 0.5451; 0.1657 0.5654 0.5451; 0.1682 0.7947 0.5346; 0.1682 0.2947 0.5346; 0.7684 0.9604 0.4654; 0.7684 0.4604 0.4654; 0.7710 0.6898 0.4548; 0.7710 0.1897 0.4548; 0.2482 0.3156 0.4116; 0.2482 0.8156 0.4116; 0.2484 0.5433 0.3993; 0.2484 0.0433 0.3993; 0.8546 0.2061 0.3310; 0.8546 0.7061 0.3310; 0.8452 0.4430 0.3140; 0.8452 0.9430 0.3140; 0.3306 0.0599 0.2768; 0.3306 0.5599 0.2768; 0.3226 0.2936 0.2743; 0.3226 0.7936 0.2743"}}, "run_times": ["a crystal's r²SCAN+rVV10 relaxation in VASP, with steps from PET-MAD (12 atoms): 274 s on 16 vCPUs (AMD EPYC).", "a search of the faces with the learned potential PET-MAD, 4 runs (48 to 96 atoms): 86 to 626 s each on 16 vCPUs (AMD EPYC, Intel Xeon).", "a film's r²SCAN+rVV10 relaxation in VASP, with steps from PET-MAD (48 atoms): 653 s on 16 vCPUs (AMD EPYC).", "a film's r²SCAN+rVV10 relaxation in VASP, with steps from PET-MAD (96 atoms): 1,079 s on 32 vCPUs (Intel Xeon).", "relaxations with the learned potential PET-MAD, 2 runs (48 atoms): 33 to 54 s each on 8 vCPUs (AMD EPYC, Intel Xeon).", "a film's single points in VASP, in r²SCAN+rVV10, r²SCAN, PBEsol and the LDA, with Bader's charges by critic2 (96 atoms): 2,521 s on 32 vCPUs (AMD EPYC).", "a film's one-shot HSE06 single point in VASP, after one in r²SCAN+rVV10 (96 atoms): 1,742 s on 32 vCPUs (AMD EPYC).", "a crystal's single points in VASP, in r²SCAN+rVV10, r²SCAN, PBEsol and the LDA, with Bader's charges by critic2, 2 runs (12 to 24 atoms): 179 to 433 s each on 16 vCPUs (AMD EPYC).", "a crystal's one-shot HSE06 single point in VASP, after one in r²SCAN+rVV10 (24 atoms): 276 s on 16 vCPUs (AMD EPYC).", "a crystal's one-shot HSE06 single point in VASP, after one in r²SCAN+rVV10 (12 atoms): 197 s on 8 vCPUs (AMD EPYC)."]}